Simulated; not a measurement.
{"formula": "YCuSi", "space_group": "P6_3/mmc", "property": "surface energy and work function", "of": {"face": "(1 0 -1 0)", "terminations": ["2 Y, with CuSi at 1.18 Å beneath it as cut", "CuSi, with CuSi at 1.18 Å beneath it as cut"]}, "method": {"name": "r²SCAN on a slab", "program": "our DFT code", "known_error": "In our r²SCAN tests, work functions were 0.2 eV too low on average and up to 0.7 (37 faces of 16 crystals), and five elements' mean surface energies within 21% of measurement; compounds' are untested."}, "notes": ["The surface stress is rough: in our test on one face of a metal, it went from 0.8 to 1.9 N/m with the mesh and the thickness.", "The cut breaks 19.1 Y–Cu (3.05 Å), 19.1 Y–Si (3.05 Å) and 6.4 Cu–Si (2.37 Å) bonds per nm², for the two new faces together.", "The slab's two sides differ, so its energy and stress are their means, and any pair of numbers is in the order of the terminations.", "The slab is bare and stoichiometric. A learned potential (PET-OMat) chose its cut and starting positions, from which r²SCAN relaxed it, with its middle held. A reconstruction may have been missed, and no other thickness was tried."], "structure": {"cell": {"a": 4.098, "c": 7.678}, "sites": [["Y", "2a", 0, 0, 0], ["Cu", "2c", "1/3", "2/3", 0.25], ["Si", "2d", "1/3", "2/3", 0.75]], "relaxed_in": "r²SCAN", "starting_structure": "a measured one from the Crystallography Open Database", "slab": {"atoms": 24, "thickness_A": 14.2, "surface_cell": {"a": 4.1, "b": 7.68, "gamma": 90.0}}}, "values": {"mean_surface_energy_J_per_m2": 1.96, "work_function_eV": [2.73, 4.67], "mean_tensile_surface_stress_averaged_over_directions_N_per_m": 1.1, "outer_atoms_move_out_from_slab_middle_A": [{"Y": -0.24}, {"Cu": -0.2, "Si": -0.15}]}, "ground_state": {"method": "r²SCAN", "program": "our DFT code", "energy_above_hull_meV_per_atom": 0, "magnetic_order": "none"}, "notes_on_the_results": {"notes": ["Relaxing forms new Cu–Si bonds of 2.42 Å in place of severed ones.", "Another cut of this face gives 1.95 J/m².", "The remaining notes are on the crystal's structure and ground state.", "An estimate puts this formula's other structure higher. It rests on a stored DFT result in ABINIT's r²SCAN, shifted by a fit to the scale of our DFT code's r²SCAN. Only the shift depends on a structure that a learned potential relaxed."]}, "run_times": {"this_property": ["The learned potential PET-OMat, first guess at the structure, which DFT may not use (6 atoms): 7 s on 4 vCPUs (Intel Xeon).", "The learned potential PET-OMat, screening and relaxations of candidate slabs, 3 runs (at most 112 atoms): from 30 s (1 face) to 5.6 min (13 faces) on 16 vCPUs (AMD EPYC), summing to 7.2 min.", "Our DFT code, r²SCAN relaxation in a fixed cell (30 atoms, 36 k-points, cell with vacuum, 7 steps): 2.4 min on 4 vCPUs (Intel Xeon 6975P-C).", "Our DFT code, r²SCAN relaxation in a fixed cell, 4 runs (cell with vacuum): from 12 s (12 atoms, 81 k-points, 6 steps) to 51 s (24 atoms, 45 k-points, 6 steps) on 16 vCPUs (AMD EPYC), summing to 2.1 min.", "Our DFT code, r²SCAN single point, 5 runs: from 20 s (12 atoms, 1,008 k-points) to 68 s (24 atoms, 112 k-points, cell with vacuum) on 16 vCPUs (AMD EPYC), summing to 3.9 min.", "Our DFT code, r²SCAN single point, 4 runs: from 12 s (6 atoms, 1,764 k-points) to 55 s (6 atoms, 2,100 k-points) on 4 vCPUs, summing to 2.4 min.", "Together these used 3.9 vCPU-hours.", "These runs were for 5 cuts of its faces together."]}}